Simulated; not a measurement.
{"formula": "Fe3CoAs8", "space_group": "P2/m", "property": "band gap", "method": {"name": "HSE06, without phonons or spin–orbit coupling", "program": "dft", "known_error": "In our tests HSE06 closed several narrow gaps, of up to 0.3 eV, and an optical one of 0.75 eV. A zero can also be false where the real crystal has a lower symmetry."}, "notes": ["The run keeps the crystal's symmetry, so it could miss a gap that needs orbitals or charges to order.", "The remaining notes are on the crystal's structure and ground state.", "r²SCAN puts the magnetic metals Cr, Fe and Co too low in energy beside many of their compounds, so one that has been made can seem unstable, most of all where that element is among its competing phases.", "r²SCAN can give a metal moments that are too large, or that the real one lacks, and can choose the wrong order."], "caution": "The crystal's structure or ground state is in some doubt; see the notes after the results.", "structure": {"cell": {"a": 5.225, "b": 2.943, "c": 11.924, "beta": 90.1}, "sites": [["Fe", "1a", 0, 0, 0], ["Fe", "2n", 0.4988, 0.5, 0.749], ["Co", "1c", 0, 0, 0.5], ["As", "2m", 0.1788, 0, 0.3169], ["As", "2m", 0.1797, 0, 0.819], ["As", "2n", 0.3212, 0.5, 0.0684], ["As", "2n", 0.3211, 0.5, 0.5684]], "relaxed_in": "r²SCAN", "starting_structure": "a guess, made by putting other elements into another crystal's structure, and relaxing or resizing it with learned potentials"}, "values": {"band_gap_eV": 0.0}, "ground_state": {"method": "r²SCAN", "program": "dft", "energy_above_hull_meV_per_atom": 6, "band_gap_eV": 0.0, "magnetic_order": "ferrimagnetic"}, "notes_on_the_results": {"notes": ["Neither spin has a gap at the Fermi level in HSE06.", "The remaining notes are on the crystal's structure and ground state.", "In its magnetic order, a distortion shifts atoms by up to 0.01 Å, which is averaged out in the structure that is given."]}, "run_times": {"this_property": ["HSE06 single point with band energies (24 atoms, 50 k-points, bands at 11 k-points, spin-polarised): 3.2 min on 32 vCPUs (AMD EPYC).", "HSE06 single point (24 atoms, 50 k-points, spin-polarised): 2.5 min on 32 vCPUs (AMD EPYC).", "Together these used 3.1 vCPU-hours."]}}